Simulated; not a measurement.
{"formula": "CaVO3", "space_group": "Pnma", "property": "shifts of the vibrations at Γ with pressure", "method": {"name": "harmonic modes at Γ, from force constants by displacements in r²SCAN+U, in cells with 1% less and more volume, with the shape and atoms relaxed, in the same magnetic order", "program": "The DFT code, with our own scripts for the modes and their slopes", "known_error": "We haven't tested a magnet's slopes against measurement, but in 14 insulators without moments, half of 62 measured slopes, all under 10 cm⁻¹ per GPa, were met within 0.4."}, "notes": ["A Grüneisen parameter is −d ln ν/d ln V, and a slope is that times the frequency over the bulk modulus, both at zero pressure and 0 K.", "In our tests, two codes' Grüneisen parameters differed by up to 0.15 for lines above 170 cm⁻¹, and mostly by up to 0.4 for those from 90 to 150, and none under 90 was compared. For a line near 90 cm⁻¹ that pressure softens fast, they were −5.9 and −4.4.", "Polar modes are taken at their transverse frequencies.", "The remaining notes are on the crystal's structure and ground state.", "r²SCAN+U can choose the wrong magnetic order, or give one to a crystal that really has none.", "A U can give moments to a compound with one d electron that really has none, as it does the metal SrVO₃, and VO₂, whose ions really pair."], "structure": {"cell": {"a": 5.302, "b": 7.669, "c": 5.296}, "sites": [["Ca", "4c", 0.036, 0.25, 0.4961], ["V", "4a", 0, 0, 0], ["O", "4c", 0.4851, 0.25, 0.5677], ["O", "8d", 0.2183, 0.5343, 0.7011]], "relaxed_in": "r²SCAN+U (U = 1 eV on V)", "starting_structure": "a calculated one from the Materials Project"}, "values": {"highest_mode_slope_cm-1_per_GPa": 3.7, "highest_mode_gruneisen_parameter": 0.89, "least_gruneisen_parameter_of_modes_from_50_cm-1": 0.55, "modes": [{"frequency_cm-1": 139, "symmetry": "Au", "allowed_in": "neither Raman nor infrared", "gruneisen_parameter": 1.4, "slope_cm-1_per_GPa": 1.1, "kinetic_energy_and_motion": "Ca 46%, O 33%, V 20%"}, {"frequency_cm-1": 143, "symmetry": "B3u", "allowed_in": "infrared", "gruneisen_parameter": 4.8, "slope_cm-1_per_GPa": 3.6, "kinetic_energy_and_motion": "Ca 46%, O 28%, V 26%"}, {"frequency_cm-1": 145, "symmetry": "Ag", "allowed_in": "Raman", "gruneisen_parameter": 2.3, "slope_cm-1_per_GPa": 1.8, "kinetic_energy_and_motion": "O 75%, Ca 25%"}, {"frequency_cm-1": 147, "symmetry": "B1u", "allowed_in": "infrared", "gruneisen_parameter": 3.3, "slope_cm-1_per_GPa": 2.6, "kinetic_energy_and_motion": "Ca 70%, O 17%"}, {"frequency_cm-1": 154, "symmetry": "Au", "allowed_in": "neither Raman nor infrared", "gruneisen_parameter": 4.9, "slope_cm-1_per_GPa": 4.0, "kinetic_energy_and_motion": "V 62%, Ca 23%"}, {"frequency_cm-1": 159, "symmetry": "Ag", "allowed_in": "Raman", "gruneisen_parameter": 1.8, "slope_cm-1_per_GPa": 1.5, "kinetic_energy_and_motion": "Ca 78%, O 22%"}, {"frequency_cm-1": 164, "symmetry": "B2g", "allowed_in": "Raman", "gruneisen_parameter": 1.8, "slope_cm-1_per_GPa": 1.6, "kinetic_energy_and_motion": "Ca 73%, O 27%"}, {"frequency_cm-1": 169, "symmetry": "B2u", "allowed_in": "infrared", "gruneisen_parameter": 1.7, "slope_cm-1_per_GPa": 1.6, "kinetic_energy_and_motion": "V 82%, O 18%"}, {"frequency_cm-1": 181, "symmetry": "B2g", "allowed_in": "Raman", "gruneisen_parameter": 1.56, "slope_cm-1_per_GPa": 1.5, "kinetic_energy_and_motion": "O 77%, Ca 23%"}, {"frequency_cm-1": 182, "symmetry": "B1g", "allowed_in": "Raman", "gruneisen_parameter": 1.39, "slope_cm-1_per_GPa": 1.4, "kinetic_energy_and_motion": "O 90%"}, {"frequency_cm-1": 184, "symmetry": "B2u", "allowed_in": "infrared", "gruneisen_parameter": 4.59, "slope_cm-1_per_GPa": 4.6, "kinetic_energy_and_motion": "O 44%, Ca 33%, V 23%"}, {"frequency_cm-1": 192, "symmetry": "Au", "allowed_in": "neither Raman nor infrared", "gruneisen_parameter": 3.38, "slope_cm-1_per_GPa": 3.5, "kinetic_energy_and_motion": "V 95%"}, {"frequency_cm-1": 206, "symmetry": "B3u", "allowed_in": "infrared", "gruneisen_parameter": 4.79, "slope_cm-1_per_GPa": 5.3, "kinetic_energy_and_motion": "Ca 42%, O 38%, V 20%"}, {"frequency_cm-1": 208, "symmetry": "B3g", "allowed_in": "Raman", "gruneisen_parameter": 2.61, "slope_cm-1_per_GPa": 2.9, "kinetic_energy_and_motion": "Ca 95%"}, {"frequency_cm-1": 215, "symmetry": "B1u", "allowed_in": "infrared", "gruneisen_parameter": 2.24, "slope_cm-1_per_GPa": 2.6, "kinetic_energy_and_motion": "Ca 62%, V 20%, O 18%"}, {"frequency_cm-1": 221, "symmetry": "B3u", "allowed_in": "infrared", "gruneisen_parameter": 2.5, "slope_cm-1_per_GPa": 3.0, "kinetic_energy_and_motion": "Ca 60%, V 33%"}, {"frequency_cm-1": 223, "symmetry": "B1u", "allowed_in": "infrared", "gruneisen_parameter": 5.38, "slope_cm-1_per_GPa": 6.5, "kinetic_energy_and_motion": "V 49%, O 42%; stretches V–O"}, {"frequency_cm-1": 225, "symmetry": "B2g", "allowed_in": "Raman", "gruneisen_parameter": 2.23, "slope_cm-1_per_GPa": 2.7, "kinetic_energy_and_motion": "Ca 97%"}, {"frequency_cm-1": 230, "symmetry": "Au", "allowed_in": "neither Raman nor infrared", "gruneisen_parameter": 4.33, "slope_cm-1_per_GPa": 5.4, "kinetic_energy_and_motion": "O 66%, Ca 20%; stretches V–O"}, {"frequency_cm-1": 241, "symmetry": "B1g", "allowed_in": "Raman", "gruneisen_parameter": 1.85, "slope_cm-1_per_GPa": 2.4, "kinetic_energy_and_motion": "Ca 84%, O 16%"}, {"frequency_cm-1": 244, "symmetry": "Ag", "allowed_in": "Raman", "gruneisen_parameter": 1.83, "slope_cm-1_per_GPa": 2.4, "kinetic_energy_and_motion": "Ca 81%, O 19%"}, {"frequency_cm-1": 254, "symmetry": "B2u", "allowed_in": "infrared", "gruneisen_parameter": 4.37, "slope_cm-1_per_GPa": 6.0, "kinetic_energy_and_motion": "O 59%, Ca 32%"}, {"frequency_cm-1": 269, "symmetry": "Ag", "allowed_in": "Raman", "gruneisen_parameter": 1.91, "slope_cm-1_per_GPa": 2.8, "kinetic_energy_and_motion": "O 87%"}, {"frequency_cm-1": 273, "symmetry": "B3u", "allowed_in": "infrared", "gruneisen_parameter": 2.53, "slope_cm-1_per_GPa": 3.7, "kinetic_energy_and_motion": "O 56%, V 43%"}, {"frequency_cm-1": 282, "symmetry": "B2u", "allowed_in": "infrared", "gruneisen_parameter": 3.88, "slope_cm-1_per_GPa": 5.9, "kinetic_energy_and_motion": "V 60%, O 35%; stretches V–O"}, {"frequency_cm-1": 305, "symmetry": "B1u", "allowed_in": "infrared", "gruneisen_parameter": 1.39, "slope_cm-1_per_GPa": 2.3, "kinetic_energy_and_motion": "O 74%, V 17%"}, {"frequency_cm-1": 306, "symmetry": "Au", "allowed_in": "neither Raman nor infrared", "gruneisen_parameter": 1.76, "slope_cm-1_per_GPa": 2.9, "kinetic_energy_and_motion": "O 85%"}, {"frequency_cm-1": 320, "symmetry": "B3u", "allowed_in": "infrared", "gruneisen_parameter": 1.33, "slope_cm-1_per_GPa": 2.3, "kinetic_energy_and_motion": "O 80%, V 17%"}, {"frequency_cm-1": 321, "symmetry": "B3g", "allowed_in": "Raman", "gruneisen_parameter": 0.55, "slope_cm-1_per_GPa": 0.9, "kinetic_energy_and_motion": "O 96%"}, {"frequency_cm-1": 331, "symmetry": "Ag", "allowed_in": "Raman", "gruneisen_parameter": 1.65, "slope_cm-1_per_GPa": 3.0, "kinetic_energy_and_motion": "O 97%"}, {"frequency_cm-1": 339, "symmetry": "B1g", "allowed_in": "Raman", "gruneisen_parameter": 1.29, "slope_cm-1_per_GPa": 2.4, "kinetic_energy_and_motion": "O 98%"}, {"frequency_cm-1": 350, "symmetry": "B1u", "allowed_in": "infrared", "gruneisen_parameter": 1.32, "slope_cm-1_per_GPa": 2.5, "kinetic_energy_and_motion": "O 87%"}, {"frequency_cm-1": 351, "symmetry": "B2g", "allowed_in": "Raman", "gruneisen_parameter": 0.84, "slope_cm-1_per_GPa": 1.6, "kinetic_energy_and_motion": "O 94%"}, {"frequency_cm-1": 366, "symmetry": "B3u", "allowed_in": "infrared", "gruneisen_parameter": 1.65, "slope_cm-1_per_GPa": 3.3, "kinetic_energy_and_motion": "O 67%, V 21%"}, {"frequency_cm-1": 378, "symmetry": "B1u", "allowed_in": "infrared", "gruneisen_parameter": 1.51, "slope_cm-1_per_GPa": 3.1, "kinetic_energy_and_motion": "O 92%"}, {"frequency_cm-1": 400, "symmetry": "B1u", "allowed_in": "infrared", "gruneisen_parameter": 1.49, "slope_cm-1_per_GPa": 3.2, "kinetic_energy_and_motion": "V 89%"}, {"frequency_cm-1": 409, "symmetry": "Au", "allowed_in": "neither Raman nor infrared", "gruneisen_parameter": 1.15, "slope_cm-1_per_GPa": 2.5, "kinetic_energy_and_motion": "V 93%"}, {"frequency_cm-1": 414, "symmetry": "B2u", "allowed_in": "infrared", "gruneisen_parameter": 1.27, "slope_cm-1_per_GPa": 2.8, "kinetic_energy_and_motion": "V 78%, O 22%; stretches V–O"}, {"frequency_cm-1": 437, "symmetry": "B2g", "allowed_in": "Raman", "gruneisen_parameter": 0.82, "slope_cm-1_per_GPa": 1.9, "kinetic_energy_and_motion": "O 99%"}, {"frequency_cm-1": 455, "symmetry": "Ag", "allowed_in": "Raman", "gruneisen_parameter": 0.94, "slope_cm-1_per_GPa": 2.3, "kinetic_energy_and_motion": "O 100%"}, {"frequency_cm-1": 465, "symmetry": "B3g", "allowed_in": "Raman", "gruneisen_parameter": 0.88, "slope_cm-1_per_GPa": 2.2, "kinetic_energy_and_motion": "O 100%"}, {"frequency_cm-1": 467, "symmetry": "B3u", "allowed_in": "infrared", "gruneisen_parameter": 1.05, "slope_cm-1_per_GPa": 2.7, "kinetic_energy_and_motion": "O 51%, V 45%"}, {"frequency_cm-1": 482, "symmetry": "B1u", "allowed_in": "infrared", "gruneisen_parameter": 0.7, "slope_cm-1_per_GPa": 1.8, "kinetic_energy_and_motion": "V 56%, O 34%"}, {"frequency_cm-1": 491, "symmetry": "B2g", "allowed_in": "Raman", "gruneisen_parameter": 0.99, "slope_cm-1_per_GPa": 2.6, "kinetic_energy_and_motion": "O 100%"}, {"frequency_cm-1": 492, "symmetry": "Au", "allowed_in": "neither Raman nor infrared", "gruneisen_parameter": 2.43, "slope_cm-1_per_GPa": 6.5, "kinetic_energy_and_motion": "O 98%; stretches V–O"}, {"frequency_cm-1": 524, "symmetry": "B2u", "allowed_in": "infrared", "gruneisen_parameter": 1.33, "slope_cm-1_per_GPa": 3.8, "kinetic_energy_and_motion": "O 91%; stretches V–O"}, {"frequency_cm-1": 525, "symmetry": "B1g", "allowed_in": "Raman", "gruneisen_parameter": 1.44, "slope_cm-1_per_GPa": 4.1, "kinetic_energy_and_motion": "O 97%; stretches V–O"}, {"frequency_cm-1": 542, "symmetry": "Au", "allowed_in": "neither Raman nor infrared", "gruneisen_parameter": 1.54, "slope_cm-1_per_GPa": 4.5, "kinetic_energy_and_motion": "O 94%; stretches V–O"}, {"frequency_cm-1": 542, "symmetry": "B3u", "allowed_in": "infrared", "gruneisen_parameter": 1.07, "slope_cm-1_per_GPa": 3.1, "kinetic_energy_and_motion": "O 63%, V 35%"}, {"frequency_cm-1": 547, "symmetry": "Ag", "allowed_in": "Raman", "gruneisen_parameter": 1.34, "slope_cm-1_per_GPa": 3.9, "kinetic_energy_and_motion": "O 100%; stretches V–O"}, {"frequency_cm-1": 552, "symmetry": "B2u", "allowed_in": "infrared", "gruneisen_parameter": 1.78, "slope_cm-1_per_GPa": 5.3, "kinetic_energy_and_motion": "O 97%; stretches V–O"}, {"frequency_cm-1": 558, "symmetry": "B3g", "allowed_in": "Raman", "gruneisen_parameter": 1.76, "slope_cm-1_per_GPa": 5.3, "kinetic_energy_and_motion": "O 100%; stretches V–O"}, {"frequency_cm-1": 566, "symmetry": "B1u", "allowed_in": "infrared", "gruneisen_parameter": 1.4, "slope_cm-1_per_GPa": 4.3, "kinetic_energy_and_motion": "O 94%; stretches V–O"}, {"frequency_cm-1": 571, "symmetry": "B3u", "allowed_in": "infrared", "gruneisen_parameter": 0.95, "slope_cm-1_per_GPa": 2.9, "kinetic_energy_and_motion": "O 75%, V 24%; stretches V–O"}, {"frequency_cm-1": 718, "symmetry": "B1g", "allowed_in": "Raman", "gruneisen_parameter": 1.41, "slope_cm-1_per_GPa": 5.5, "kinetic_energy_and_motion": "O 98%; stretches V–O"}, {"frequency_cm-1": 753, "symmetry": "B2g", "allowed_in": "Raman", "gruneisen_parameter": 0.85, "slope_cm-1_per_GPa": 3.4, "kinetic_energy_and_motion": "O 100%; stretches V–O"}, {"frequency_cm-1": 775, "symmetry": "B3g", "allowed_in": "Raman", "gruneisen_parameter": 0.89, "slope_cm-1_per_GPa": 3.7, "kinetic_energy_and_motion": "O 100%; stretches V–O"}], "bulk_modulus_GPa": 186, "percent_change_of_axes_for_1_percent_of_volume": {"a": 0.28, "b": 0.38, "c": 0.34}}, "ground_state": {"method": "r²SCAN+U", "program": "dft", "energy_above_hull_meV_per_atom": 0, "magnetic_order": "antiferromagnetic"}, "notes_on_the_results": {"notes": ["A separate calculation of its harmonic spectrum, by frozen waves, found no imaginary mode at its own wavevectors."]}, "run_times": {"this_property": ["r²SCAN+U relaxation in a fixed cell, 6 runs (20 atoms, 200 k-points, spin-polarised): from 25 s (1 step) to 78 s (5 steps) on 16 vCPUs (AMD EPYC), summing to 4.7 min.", "r²SCAN+U finite-difference Γ-point phonons with their ground state, 3 runs (20 atoms, 200 k-points, spin-polarised): 40 to 43 min each on 16 vCPUs (AMD EPYC), summing to 2.1 h.", "Together these used 34 vCPU-hours."]}}